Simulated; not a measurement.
{"formula": "Y8NiPd2", "space_group": "C2/m", "property": "altermagnetism and spin splitting", "method": {"name": "r²SCAN", "program": "dft", "known_error": "Its classing of a given order agreed with a second analysis for all 137 antiferromagnets in our tests, so it is as sure as the calculated order and structure."}, "notes": ["The remaining notes are on the crystal's structure and ground state.", "r²SCAN can give a metal moments that are too large, or that the real one lacks, and can choose the wrong order."], "caution": "The crystal's structure or ground state is in some doubt; see the notes after the results.", "values": {"is_altermagnet": false, "largest_spin_moment_within_a_sphere_μB": 0.54}, "structure": {"cell": {"a": 17.322, "b": 5.121, "c": 6.722, "beta": 105.38}, "sites": [["Y", "4i", 0.0893, 0, 0.4434], ["Y", "4i", 0.1642, 0, 0.9749], ["Y", "4i", 0.2974, 0, 0.6796], ["Y", "4i", 0.4666, 0, 0.2105], ["Ni", "2a", 0, 0, 0], ["Pd", "4i", 0.3107, 0, 0.2748]], "relaxed_in": "r²SCAN", "starting_structure": "a calculated one from the Alexandria database"}, "ground_state": {"method": "r²SCAN", "program": "dft", "energy_above_hull_meV_per_atom": 68, "magnetic_order": "antiferromagnetic", "kind_of_order_is_decided_in_this_method": false}, "notes_on_the_results": {"notes": ["In the calculated order, spins are parallel out to 8.45 Å, and opposed in all of the Ni–Ni pairs at 9.03 Å and in all at 9.79 Å. The real crystal's pattern can be another.", "It isn't an altermagnet, since a translation takes one spin's atoms to the other's, which makes the two spins' bands the same at every k-point. None of the orders that were searched is one.", "The remaining notes are on the crystal's structure and ground state.", "The magnetic order is undecided, since the lowest states are too close to rank with confidence."]}}